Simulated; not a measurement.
{"material": "amorphous Hf₀.₅Y₀.₅O₁.₅N₀.₁₇ on 4H-SiC", "family": "amorphous insulators on GaN and silicon carbide", "design": {"channel": "4H-SiC", "host": "Y", "guest": "Hf", "share": 0.5, "nitrogen": 0.1}, "what": "one periodic stack of amorphous Hf₀.₅Y₀.₅O₁.₅N₀.₁₇ and 4H-SiC(0001), with two interfaces", "formula": "Hf17Y17C120H24N7O61Si120", "method": "Quenched from the melt with the learned potential PET-MAD, and partly relaxed in r²SCAN with the channel's inner planes held. The barriers use this stack's line-up, HSE06 edges for the channel, and dielectric-dependent PBE0 edges for the vibrating glass. The channel is two mirrored halves, whose backs are capped with hydrogen and face each other across a gap.", "check_against_measurements": {"summary": "Barriers for holes were compared with 18 photoemission values from three groups, mostly of simple oxides on GaN. A change of insulator within one group's values was 0.63 eV off, against 1.03 eV for predicting no change, but among the metal oxides alone it was hardly better than predicting no change. Barriers for electrons failed the same check (1.6 eV off, no better than no change), and oxynitrides, the interface's own dipole and the other properties are unchecked.", "properties": {"barrier for holes": {"bar": "missed, with an error in a change of 0.63 eV, where 0.5 was allowed and predicting no change gives 1.03", "least_change_taken_as_resolved": "0.65 eV"}}, "failed": {"barrier for electrons": "an error in a change of 1.63 eV, against a bar of 0.50 and 1.60 for predicting no change"}}, "known_limit": "Against 12 measured cases on GaN and SiC, ten of this method's conduction edges were within about 0.8 eV, as often high as low. MgO's was about 3 eV too low, and that of an oxide of Al and Ti 1.5 eV too high. So a change in the barrier for electrons between insulators was no better than predicting none.", "caveats": ["By our own rule, a cell is partly crystallised if its cations' strongest Bragg peak is over half a perfect crystal's. Glassy ones have 0.15 to 0.4 of it, and some lie between.", "The hybrid's gaps of these glasses can miss those of real films by about 2 eV either way. Silica's is 9.9 eV against a measured 8.9 (Afanas'ev and Stesmans, 2000), and MgO's barriers on GaN are 2.3 eV for holes and 0.1 for electrons, against a measured 1.2 and 2.8 (Supardan and colleagues, 2019)."], "against_photoemission": "This very pair wasn't compared. In the check's Al₂Hf₂O₇ on 4H-SiC, the insulator's conduction edge over the channel's valence edge is 0.24 eV below one group's measured value, and the barrier for holes is 1.01 eV above one group's measured value. In the check's HfO₂ on 4H-SiC, the insulator's conduction edge over the channel's valence edge is 0.23 eV above one group's measured value, and the barrier for holes is 0.57 eV above one group's measured value. Nitrogen moves the valence edge, and this design may miss by another amount.", "quench_ps": 13.8, "partly_crystallised": false, "strongest_bragg_peak_of_the_cations": 0.293, "barriers_ev": {"electrons": 0.278, "holes": 1.574}, "r2scan_gap_at_one_k_point_ev": 2.296, "largest_force_left_ev_angstrom": 0.093, "structure_from_learned_potential": {"lattice_angstrom": [[9.228, 5.328, 0.0], [-9.228, 5.328, 0.0], [0.0, 0.0, 44.749]], "sites_fractional": [["Si", 0.9991, 0.4972, 0.6105], ["Si", 0.1689, 0.8383, 0.613], ["Si", 0.9956, 0.9946, 0.6112], ["Si", 0.1624, 0.3338, 0.6106], ["Si", 0.3315, 0.668, 0.6128], ["Si", 0.3349, 0.1715, 0.6128], ["Si", 0.5024, 0.5063, 0.6141], ["Si", 0.667, 0.8337, 0.6107], ["Si", 0.4955, 0.9967, 0.6147], ["Si", 0.6636, 0.3316, 0.6151], ["Si", 0.8358, 0.6621, 0.6132], ["Si", 0.8303, 0.1641, 0.613], ["C", 0.1661, 0.6688, 0.5986], ["C", 0.3342, 0.004, 0.5989], ["C", 0.1646, 0.1655, 0.5987], ["C", 0.3332, 0.5014, 0.5992], ["C", 0.4978, 0.8329, 0.5985], ["C", 0.5005, 0.3374, 0.5997], ["C", 0.6697, 0.6662, 0.5988], ["C", 0.8334, 0.0006, 0.5978], ["C", 0.6629, 0.1645, 0.6002], ["C", 0.8308, 0.4958, 0.5984], ["C", 0.9993, 0.8306, 0.5985], ["C", 0.9963, 0.3302, 0.5972], ["Si", 0.1668, 0.6675, 0.5562], ["Si", 0.3339, 0.001, 0.5565], ["Si", 0.1665, 0.1663, 0.5561], ["Si", 0.3339, 0.5007, 0.5564], ["Si", 0.4992, 0.8335, 0.5563], ["Si", 0.5005, 0.3343, 0.5568], ["Si", 0.6672, 0.6659, 0.5564], ["Si", 0.8334, 0.0005, 0.5558], ["Si", 0.6656, 0.1662, 0.5571], ["Si", 0.8322, 0.499, 0.5563], ["Si", 0.9997, 0.8324, 0.5562], ["Si", 0.9988, 0.3324, 0.5555], ["C", 0.1667, 0.5, 0.5422], ["C", 0.3333, 0.8333, 0.5422], ["C", 0.1667, 1.0, 0.5422], ["C", 0.3333, 0.3333, 0.5422], ["C", 0.5, 0.6667, 0.5422], ["C", 0.5, 0.1667, 0.5422], ["C", 0.6667, 0.5, 0.5422], ["C", 0.8333, 0.8333, 0.5422], ["C", 0.6667, 1.0, 0.5422], ["C", 0.8333, 0.3333, 0.5422], ["C", 0.0, 0.6667, 0.5422], ["C", 0.0, 0.1667, 0.5422], ["Si", 0.1667, 0.5, 0.4999], ["Si", 0.3333, 0.8333, 0.4999], ["Si", 0.1667, 1.0, 0.4999], ["Si", 0.3333, 0.3333, 0.4999], ["Si", 0.5, 0.6667, 0.4999], ["Si", 0.5, 0.1667, 0.4999], ["Si", 0.6667, 0.5, 0.4999], ["Si", 0.8333, 0.8333, 0.4999], ["Si", 0.6667, 1.0, 0.4999], ["Si", 0.8333, 0.3333, 0.4999], ["Si", 0.0, 0.6667, 0.4999], ["Si", 0.0, 0.1667, 0.4999], ["C", 0.1667, 0.6667, 0.4858], ["C", 0.3333, 0.0, 0.4858], ["C", 0.1667, 0.1667, 0.4858], ["C", 0.3333, 0.5, 0.4858], ["C", 0.5, 0.8333, 0.4858], ["C", 0.5, 0.3333, 0.4858], ["C", 0.6667, 0.6667, 0.4858], ["C", 0.8333, 0.0, 0.4858], ["C", 0.6667, 0.1667, 0.4858], ["C", 0.8333, 0.5, 0.4858], ["C", 0.0, 0.8333, 0.4858], ["C", 0.0, 0.3333, 0.4858], ["Si", 0.1667, 0.6667, 0.4436], ["Si", 0.3333, 0.0, 0.4436], ["Si", 0.1667, 0.1667, 0.4436], ["Si", 0.3333, 0.5, 0.4436], ["Si", 0.5, 0.8333, 0.4436], ["Si", 0.5, 0.3333, 0.4436], ["Si", 0.6667, 0.6667, 0.4436], ["Si", 0.8333, 0.0, 0.4436], ["Si", 0.6667, 0.1667, 0.4436], ["Si", 0.8333, 0.5, 0.4436], ["Si", 0.0, 0.8333, 0.4436], ["Si", 0.0, 0.3333, 0.4436], ["C", 1.0, 0.5, 0.4297], ["C", 0.1667, 0.8333, 0.4297], ["C", 0.0, 0.0, 0.4297], ["C", 0.1667, 0.3333, 0.4297], ["C", 0.3333, 0.6667, 0.4297], ["C", 0.3333, 0.1667, 0.4297], ["C", 0.5, 0.5, 0.4297], ["C", 0.6667, 0.8333, 0.4297], ["C", 0.5, 1.0, 0.4297], ["C", 0.6667, 0.3333, 0.4297], ["C", 0.8333, 0.6667, 0.4297], ["C", 0.8333, 0.1667, 0.4297], ["Si", 1.0, 0.5, 0.3873], ["Si", 0.1667, 0.8333, 0.3873], ["Si", 0.0, 0.0, 0.3873], ["Si", 0.1667, 0.3333, 0.3873], ["Si", 0.3333, 0.6667, 0.3873], ["Si", 0.3333, 0.1667, 0.3873], ["Si", 0.5, 0.5, 0.3873], ["Si", 0.6667, 0.8333, 0.3873], ["Si", 0.5, 1.0, 0.3873], ["Si", 0.6667, 0.3333, 0.3873], ["Si", 0.8333, 0.6667, 0.3873], ["Si", 0.8333, 0.1667, 0.3873], ["C", 0.1667, 0.6667, 0.3732], ["C", 0.3333, 0.0, 0.3732], ["C", 0.1667, 0.1667, 0.3732], ["C", 0.3333, 0.5, 0.3732], ["C", 0.5, 0.8333, 0.3732], ["C", 0.5, 0.3333, 0.3732], ["C", 0.6667, 0.6667, 0.3732], ["C", 0.8333, 0.0, 0.3732], ["C", 0.6667, 0.1667, 0.3732], ["C", 0.8333, 0.5, 0.3732], ["C", 0.0, 0.8333, 0.3732], ["C", 0.0, 0.3333, 0.3732], ["H", 0.1667, 0.6667, 0.3493], ["H", 0.3333, 0.0, 0.3493], ["H", 0.1667, 0.1667, 0.3493], ["H", 0.3333, 0.5, 0.3493], ["H", 0.5, 0.8333, 0.3493], ["H", 0.5, 0.3333, 0.3493], ["H", 0.6667, 0.6667, 0.3493], ["H", 0.8333, 0.0, 0.3493], ["H", 0.6667, 0.1667, 0.3493], ["H", 0.8333, 0.5, 0.3493], ["H", 0.0, 0.8333, 0.3493], ["H", 0.0, 0.3333, 0.3493], ["Si", 0.0031, 0.5002, 0.9985], ["Si", 0.1675, 0.8363, 0.0001], ["Si", 0.9965, 0.9988, 0.9998], ["Si", 0.1717, 0.3366, 0.9989], ["Si", 0.3331, 0.6723, 0.9999], ["Si", 0.3345, 0.1691, 0.9994], ["Si", 0.5001, 0.498, 0.9998], ["Si", 0.6662, 0.8355, 0.0004], ["Si", 0.5006, 0.0025, 0.0009], ["Si", 0.6667, 0.3334, 0.9994], ["Si", 0.8318, 0.6653, 0.9997], ["Si", 0.8428, 0.1741, 0.9999], ["C", 0.166, 0.6689, 0.0138], ["C", 0.3337, 0.0016, 0.0141], ["C", 0.1654, 0.1663, 0.0134], ["C", 0.3363, 0.5046, 0.0133], ["C", 0.5008, 0.8357, 0.0144], ["C", 0.501, 0.3339, 0.0143], ["C", 0.6666, 0.6677, 0.0136], ["C", 0.8328, 0.0018, 0.014], ["C", 0.6703, 0.1686, 0.0133], ["C", 0.8349, 0.5002, 0.0131], ["C", 0.999, 0.8329, 0.0135], ["C", 0.0058, 0.3379, 0.0141], ["Si", 0.1663, 0.6668, 0.0561], ["Si", 0.3332, 0.0003, 0.0563], ["Si", 0.1662, 0.1666, 0.0558], ["Si", 0.3337, 0.5007, 0.0558], ["Si", 0.5001, 0.8336, 0.0564], ["Si", 0.5001, 0.3334, 0.0562], ["Si", 0.6666, 0.6667, 0.0561], ["Si", 0.8334, 0.0006, 0.0562], ["Si", 0.6674, 0.1672, 0.056], ["Si", 0.8337, 0.5, 0.0558], ["Si", 0.9999, 0.8332, 0.0561], ["Si", 0.0012, 0.3343, 0.0561], ["C", 0.1667, 0.5, 0.0702], ["C", 0.3333, 0.8333, 0.0702], ["C", 0.1667, 1.0, 0.0702], ["C", 0.3333, 0.3333, 0.0702], ["C", 0.5, 0.6667, 0.0702], ["C", 0.5, 0.1667, 0.0702], ["C", 0.6667, 0.5, 0.0702], ["C", 0.8333, 0.8333, 0.0702], ["C", 0.6667, 1.0, 0.0702], ["C", 0.8333, 0.3333, 0.0702], ["C", 0.0, 0.6667, 0.0702], ["C", 0.0, 0.1667, 0.0702], ["Si", 0.1667, 0.5, 0.1125], ["Si", 0.3333, 0.8333, 0.1125], ["Si", 0.1667, 1.0, 0.1125], ["Si", 0.3333, 0.3333, 0.1125], ["Si", 0.5, 0.6667, 0.1125], ["Si", 0.5, 0.1667, 0.1125], ["Si", 0.6667, 0.5, 0.1125], ["Si", 0.8333, 0.8333, 0.1125], ["Si", 0.6667, 1.0, 0.1125], ["Si", 0.8333, 0.3333, 0.1125], ["Si", 0.0, 0.6667, 0.1125], ["Si", 0.0, 0.1667, 0.1125], ["C", 0.1667, 0.6667, 0.1266], ["C", 0.3333, 0.0, 0.1266], ["C", 0.1667, 0.1667, 0.1266], ["C", 0.3333, 0.5, 0.1266], ["C", 0.5, 0.8333, 0.1266], ["C", 0.5, 0.3333, 0.1266], ["C", 0.6667, 0.6667, 0.1266], ["C", 0.8333, 0.0, 0.1266], ["C", 0.6667, 0.1667, 0.1266], ["C", 0.8333, 0.5, 0.1266], ["C", 0.0, 0.8333, 0.1266], ["C", 0.0, 0.3333, 0.1266], ["Si", 0.1667, 0.6667, 0.1688], ["Si", 0.3333, 0.0, 0.1688], ["Si", 0.1667, 0.1667, 0.1688], ["Si", 0.3333, 0.5, 0.1688], ["Si", 0.5, 0.8333, 0.1688], ["Si", 0.5, 0.3333, 0.1688], ["Si", 0.6667, 0.6667, 0.1688], ["Si", 0.8333, 0.0, 0.1688], ["Si", 0.6667, 0.1667, 0.1688], ["Si", 0.8333, 0.5, 0.1688], ["Si", 0.0, 0.8333, 0.1688], ["Si", 0.0, 0.3333, 0.1688], ["C", 1.0, 0.5, 0.1827], ["C", 0.1667, 0.8333, 0.1827], ["C", 0.0, 0.0, 0.1827], ["C", 0.1667, 0.3333, 0.1827], ["C", 0.3333, 0.6667, 0.1827], ["C", 0.3333, 0.1667, 0.1827], ["C", 0.5, 0.5, 0.1827], ["C", 0.6667, 0.8333, 0.1827], ["C", 0.5, 1.0, 0.1827], ["C", 0.6667, 0.3333, 0.1827], ["C", 0.8333, 0.6667, 0.1827], ["C", 0.8333, 0.1667, 0.1827], ["Si", 1.0, 0.5, 0.2251], ["Si", 0.1667, 0.8333, 0.2251], ["Si", 0.0, 0.0, 0.2251], ["Si", 0.1667, 0.3333, 0.2251], ["Si", 0.3333, 0.6667, 0.2251], ["Si", 0.3333, 0.1667, 0.2251], ["Si", 0.5, 0.5, 0.2251], ["Si", 0.6667, 0.8333, 0.2251], ["Si", 0.5, 1.0, 0.2251], ["Si", 0.6667, 0.3333, 0.2251], ["Si", 0.8333, 0.6667, 0.2251], ["Si", 0.8333, 0.1667, 0.2251], ["C", 0.1667, 0.6667, 0.2392], ["C", 0.3333, 0.0, 0.2392], ["C", 0.1667, 0.1667, 0.2392], ["C", 0.3333, 0.5, 0.2392], ["C", 0.5, 0.8333, 0.2392], ["C", 0.5, 0.3333, 0.2392], ["C", 0.6667, 0.6667, 0.2392], ["C", 0.8333, 0.0, 0.2392], ["C", 0.6667, 0.1667, 0.2392], ["C", 0.8333, 0.5, 0.2392], ["C", 0.0, 0.8333, 0.2392], ["C", 0.0, 0.3333, 0.2392], ["H", 0.1667, 0.6667, 0.2631], ["H", 0.3333, 0.0, 0.2631], ["H", 0.1667, 0.1667, 0.2631], ["H", 0.3333, 0.5, 0.2631], ["H", 0.5, 0.8333, 0.2631], ["H", 0.5, 0.3333, 0.2631], ["H", 0.6667, 0.6667, 0.2631], ["H", 0.8333, 0.0, 0.2631], ["H", 0.6667, 0.1667, 0.2631], ["H", 0.8333, 0.5, 0.2631], ["H", 0.0, 0.8333, 0.2631], ["H", 0.0, 0.3333, 0.2631], ["O", 0.9855, 0.8497, 0.912], ["O", 0.8245, 0.6621, 0.9625], ["O", 0.7449, 0.9047, 0.8397], ["O", 0.1126, 0.6731, 0.6913], ["Y", 0.9154, 0.5719, 0.8007], ["O", 0.5808, 0.2578, 0.7713], ["O", 0.9775, 0.9802, 0.9632], ["Hf", 0.3198, 0.8268, 0.68], ["O", 0.3442, 0.7154, 0.7643], ["O", 0.1792, 0.8544, 0.6496], ["Y", 0.0556, 0.3453, 0.9264], ["O", 0.4715, 0.9744, 0.6509], ["O", 0.1446, 0.3702, 0.7535], ["O", 0.1491, 0.3298, 0.6474], ["Y", 0.6056, 0.9456, 0.8678], ["O", 0.7137, 0.5599, 0.7791], ["O", 0.6443, 0.6336, 0.9157], ["Hf", 0.8019, 0.1277, 0.6928], ["O", 0.1627, 0.0304, 0.8583], ["O", 0.7186, 0.1607, 0.8952], ["N", 0.1726, 0.8541, 0.7938], ["Y", 0.1717, 0.0703, 0.8105], ["O", 0.7764, 0.9436, 0.9037], ["O", 0.1864, 0.7168, 0.9056], ["O", 0.2674, 0.4959, 0.9022], ["O", 0.271, 0.3401, 0.6984], ["N", 0.6625, 0.3395, 0.6536], ["O", 0.4885, 0.8432, 0.911], ["O", 0.4973, 0.999, 0.964], ["O", 0.6783, 0.1229, 0.7329], ["Hf", 0.7705, 0.3528, 0.876], ["O", 0.3989, 0.2406, 0.8202], ["O", 0.5104, 0.5272, 0.6514], ["O", 0.5901, 0.1387, 0.8451], ["O", 0.7803, 0.7791, 0.698], ["Hf", 0.5188, 0.9005, 0.7414], ["O", 0.6299, 0.7733, 0.7535], ["O", 0.3502, 0.9191, 0.7232], ["N", 0.8966, 0.3493, 0.7036], ["Y", 0.4984, 0.3681, 0.6843], ["Y", 0.9673, 0.0403, 0.8677], ["Y", 0.3775, 0.5437, 0.7453], ["Y", 0.1504, 0.4849, 0.6832], ["O", 0.1321, 0.5749, 0.8171], ["Y", 0.9974, 0.8187, 0.6836], ["O", 0.0735, 0.1734, 0.9058], ["O", 0.3352, 0.6937, 0.9634], ["O", 0.4503, 0.5442, 0.7952], ["Hf", 0.7448, 0.6628, 0.7365], ["O", 0.7157, 0.4592, 0.7144], ["N", 0.8586, 0.3391, 0.7831], ["O", 0.551, 0.324, 0.8935], ["Hf", 0.8096, 0.8199, 0.9323], ["O", 0.1845, 0.3451, 0.9629], ["O", 0.542, 0.5561, 0.7129], ["O", 0.5035, 0.4921, 0.963], ["O", 0.6692, 0.8338, 0.6464], ["Hf", 0.6502, 0.1726, 0.8014], ["O", 0.9871, 0.138, 0.7033], ["Y", 0.6867, 0.0446, 0.936], ["O", 0.8281, 0.1552, 0.6494], ["Y", 0.3984, 0.1459, 0.8667], ["Hf", 0.337, 0.8701, 0.9326], ["O", 0.3239, 0.6678, 0.65], ["O", 0.4067, 0.775, 0.8419], ["O", 0.3316, 0.1911, 0.6501], ["Hf", 0.8424, 0.47, 0.675], ["Hf", 0.5021, 0.3877, 0.7885], ["O", 0.0464, 0.1796, 0.8257], ["Y", 0.4392, 0.6193, 0.932], ["N", 0.9601, 0.7335, 0.7369], ["Hf", 0.6223, 0.4397, 0.931], ["Y", 0.1658, 0.0664, 0.9312], ["Y", 0.9959, 0.657, 0.9316], ["Hf", 0.1585, 0.2012, 0.7365], ["O", 0.9991, 0.4825, 0.6469], ["O", 0.666, 0.8393, 0.9631], ["O", 0.3781, 0.6813, 0.7047], ["Y", 0.6061, 0.7813, 0.8026], ["O", 0.1704, 0.0397, 0.7046], ["O", 0.6621, 0.3335, 0.9629], ["O", 0.855, 0.6526, 0.6501], ["O", 0.3382, 0.0253, 0.9091], ["O", 0.7809, 0.4427, 0.8359], ["Hf", 0.7719, 0.3307, 0.7407], ["Y", 0.0644, 0.3525, 0.7984], ["O", 0.999, 0.9872, 0.6484], ["O", 0.3717, 0.3232, 0.7537], ["Hf", 0.1504, 0.897, 0.7489], ["O", 0.1702, 0.8406, 0.9626], ["N", 0.0928, 0.0403, 0.7644], ["Y", 0.2028, 0.5942, 0.8694], ["O", 0.0104, 0.5005, 0.9619], ["O", 0.9826, 0.4163, 0.8802], ["O", 0.6192, 0.9198, 0.6997], ["Hf", 0.3057, 0.7795, 0.8025], ["O", 0.8626, 0.1871, 0.9634], ["Hf", 0.5796, 0.723, 0.6825], ["O", 0.3345, 0.1695, 0.9636], ["O", 0.8088, 0.4919, 0.9098], ["N", 0.5493, 0.9608, 0.7885], ["Hf", 0.1481, 0.1633, 0.6708]]}, "structure_after_r2scan": {"lattice_angstrom": [[9.228, 5.328, 0.0], [-9.228, 5.328, 0.0], [0.0, 0.0, 44.749]], "sites_fractional": [["Si", 0.9988, 0.4959, 0.6107], ["Si", 0.1687, 0.8365, 0.6128], ["Si", 0.9952, 0.9933, 0.611], ["Si", 0.1625, 0.333, 0.6104], ["Si", 0.3318, 0.6668, 0.6126], ["Si", 0.3339, 0.1698, 0.6124], ["Si", 0.5018, 0.5038, 0.6138], ["Si", 0.6667, 0.832, 0.611], ["Si", 0.4959, 0.996, 0.6144], ["Si", 0.6636, 0.3303, 0.6149], ["Si", 0.8359, 0.661, 0.6133], ["Si", 0.8306, 0.1624, 0.613], ["C", 0.1659, 0.6671, 0.5987], ["C", 0.3341, 0.0028, 0.5988], ["C", 0.1641, 0.1646, 0.5985], ["C", 0.3332, 0.5003, 0.5991], ["C", 0.4983, 0.832, 0.5985], ["C", 0.5002, 0.3357, 0.5995], ["C", 0.6694, 0.6649, 0.5989], ["C", 0.8327, 0.9989, 0.5978], ["C", 0.6635, 0.1635, 0.6002], ["C", 0.8311, 0.4951, 0.5984], ["C", 0.9993, 0.8296, 0.5985], ["C", 0.9962, 0.3294, 0.5973], ["Si", 0.1667, 0.6671, 0.5563], ["Si", 0.3338, 0.0008, 0.5565], ["Si", 0.1662, 0.166, 0.5561], ["Si", 0.3339, 0.5005, 0.5564], ["Si", 0.4993, 0.8333, 0.5564], ["Si", 0.5005, 0.334, 0.5568], ["Si", 0.6673, 0.6657, 0.5565], ["Si", 0.8332, 0.0001, 0.5559], ["Si", 0.6658, 0.166, 0.5571], ["Si", 0.8323, 0.4987, 0.5563], ["Si", 0.9996, 0.8321, 0.5562], ["Si", 0.9986, 0.3321, 0.5557], ["C", 0.1667, 0.5, 0.5422], ["C", 0.3333, 0.8333, 0.5422], ["C", 0.1667, 1.0, 0.5422], ["C", 0.3333, 0.3333, 0.5422], ["C", 0.5, 0.6667, 0.5422], ["C", 0.5, 0.1667, 0.5422], ["C", 0.6667, 0.5, 0.5422], ["C", 0.8333, 0.8333, 0.5422], ["C", 0.6667, 1.0, 0.5422], ["C", 0.8333, 0.3333, 0.5422], ["C", 0.0, 0.6667, 0.5422], ["C", 0.0, 0.1667, 0.5422], ["Si", 0.1667, 0.5, 0.4999], ["Si", 0.3333, 0.8333, 0.4999], ["Si", 0.1667, 1.0, 0.4999], ["Si", 0.3333, 0.3333, 0.4999], ["Si", 0.5, 0.6667, 0.4999], ["Si", 0.5, 0.1667, 0.4999], ["Si", 0.6667, 0.5, 0.4999], ["Si", 0.8333, 0.8333, 0.4999], ["Si", 0.6667, 1.0, 0.4999], ["Si", 0.8333, 0.3333, 0.4999], ["Si", 0.0, 0.6667, 0.4999], ["Si", 0.0, 0.1667, 0.4999], ["C", 0.1667, 0.6667, 0.4858], ["C", 0.3333, 0.0, 0.4858], ["C", 0.1667, 0.1667, 0.4858], ["C", 0.3333, 0.5, 0.4858], ["C", 0.5, 0.8333, 0.4858], ["C", 0.5, 0.3333, 0.4858], ["C", 0.6667, 0.6667, 0.4858], ["C", 0.8333, 0.0, 0.4858], ["C", 0.6667, 0.1667, 0.4858], ["C", 0.8333, 0.5, 0.4858], ["C", 0.0, 0.8333, 0.4858], ["C", 0.0, 0.3333, 0.4858], ["Si", 0.1667, 0.6667, 0.4436], ["Si", 0.3333, 0.0, 0.4436], ["Si", 0.1667, 0.1667, 0.4436], ["Si", 0.3333, 0.5, 0.4436], ["Si", 0.5, 0.8333, 0.4436], ["Si", 0.5, 0.3333, 0.4436], ["Si", 0.6667, 0.6667, 0.4436], ["Si", 0.8333, 0.0, 0.4436], ["Si", 0.6667, 0.1667, 0.4436], ["Si", 0.8333, 0.5, 0.4436], ["Si", 0.0, 0.8333, 0.4436], ["Si", 0.0, 0.3333, 0.4436], ["C", 1.0, 0.5, 0.4297], ["C", 0.1667, 0.8333, 0.4297], ["C", 0.0, 0.0, 0.4297], ["C", 0.1667, 0.3333, 0.4297], ["C", 0.3333, 0.6667, 0.4297], ["C", 0.3333, 0.1667, 0.4297], ["C", 0.5, 0.5, 0.4297], ["C", 0.6667, 0.8333, 0.4297], ["C", 0.5, 1.0, 0.4297], ["C", 0.6667, 0.3333, 0.4297], ["C", 0.8333, 0.6667, 0.4297], ["C", 0.8333, 0.1667, 0.4297], ["Si", 1.0, 0.5, 0.3873], ["Si", 0.1667, 0.8333, 0.3873], ["Si", 0.0, 0.0, 0.3873], ["Si", 0.1667, 0.3333, 0.3873], ["Si", 0.3333, 0.6667, 0.3873], ["Si", 0.3333, 0.1667, 0.3873], ["Si", 0.5, 0.5, 0.3873], ["Si", 0.6667, 0.8333, 0.3873], ["Si", 0.5, 1.0, 0.3873], ["Si", 0.6667, 0.3333, 0.3873], ["Si", 0.8333, 0.6667, 0.3873], ["Si", 0.8333, 0.1667, 0.3873], ["C", 0.1667, 0.6667, 0.3732], ["C", 0.3333, 0.0, 0.3732], ["C", 0.1667, 0.1667, 0.3732], ["C", 0.3333, 0.5, 0.3732], ["C", 0.5, 0.8333, 0.3732], ["C", 0.5, 0.3333, 0.3732], ["C", 0.6667, 0.6667, 0.3732], ["C", 0.8333, 0.0, 0.3732], ["C", 0.6667, 0.1667, 0.3732], ["C", 0.8333, 0.5, 0.3732], ["C", 0.0, 0.8333, 0.3732], ["C", 0.0, 0.3333, 0.3732], ["H", 0.1667, 0.6667, 0.3493], ["H", 0.3333, 0.0, 0.3493], ["H", 0.1667, 0.1667, 0.3493], ["H", 0.3333, 0.5, 0.3493], ["H", 0.5, 0.8333, 0.3493], ["H", 0.5, 0.3333, 0.3493], ["H", 0.6667, 0.6667, 0.3493], ["H", 0.8333, 0.0, 0.3493], ["H", 0.6667, 0.1667, 0.3493], ["H", 0.8333, 0.5, 0.3493], ["H", 0.0, 0.8333, 0.3493], ["H", 0.0, 0.3333, 0.3493], ["Si", 0.002, 0.4986, 0.9987], ["Si", 0.1667, 0.8352, 0.0001], ["Si", 0.9958, 0.9973, 0.9999], ["Si", 0.1711, 0.3358, 0.999], ["Si", 0.3323, 0.6712, 0.0003], ["Si", 0.3348, 0.1689, 0.9993], ["Si", 0.4998, 0.4971, 0.0003], ["Si", 0.6653, 0.8343, 0.0007], ["Si", 0.4997, 0.0012, 0.0009], ["Si", 0.6665, 0.3328, 0.9995], ["Si", 0.8318, 0.6645, 0.0001], ["Si", 0.842, 0.1724, 0.9998], ["C", 0.1651, 0.6678, 0.0137], ["C", 0.3332, 0.001, 0.014], ["C", 0.1652, 0.1655, 0.0132], ["C", 0.3357, 0.5037, 0.0134], ["C", 0.5002, 0.8348, 0.0144], ["C", 0.5009, 0.333, 0.0144], ["C", 0.6665, 0.6669, 0.0136], ["C", 0.8325, 0.0009, 0.014], ["C", 0.6698, 0.1676, 0.0131], ["C", 0.8345, 0.4993, 0.0132], ["C", 0.9989, 0.8322, 0.0136], ["C", 0.0049, 0.3364, 0.014], ["Si", 0.166, 0.6666, 0.0561], ["Si", 0.333, 0.0001, 0.0562], ["Si", 0.1661, 0.1663, 0.0557], ["Si", 0.3336, 0.5006, 0.0559], ["Si", 0.5, 0.8334, 0.0565], ["Si", 0.5, 0.3331, 0.0562], ["Si", 0.6665, 0.6665, 0.0562], ["Si", 0.8333, 0.0004, 0.0562], ["Si", 0.6674, 0.1669, 0.0559], ["Si", 0.8336, 0.4998, 0.0558], ["Si", 0.9999, 0.833, 0.0561], ["Si", 0.001, 0.3339, 0.056], ["C", 0.1667, 0.5, 0.0702], ["C", 0.3333, 0.8333, 0.0702], ["C", 0.1667, 1.0, 0.0702], ["C", 0.3333, 0.3333, 0.0702], ["C", 0.5, 0.6667, 0.0702], ["C", 0.5, 0.1667, 0.0702], ["C", 0.6667, 0.5, 0.0702], ["C", 0.8333, 0.8333, 0.0702], ["C", 0.6667, 1.0, 0.0702], ["C", 0.8333, 0.3333, 0.0702], ["C", 0.0, 0.6667, 0.0702], ["C", 0.0, 0.1667, 0.0702], ["Si", 0.1667, 0.5, 0.1125], ["Si", 0.3333, 0.8333, 0.1125], ["Si", 0.1667, 1.0, 0.1125], ["Si", 0.3333, 0.3333, 0.1125], ["Si", 0.5, 0.6667, 0.1125], ["Si", 0.5, 0.1667, 0.1125], ["Si", 0.6667, 0.5, 0.1125], ["Si", 0.8333, 0.8333, 0.1125], ["Si", 0.6667, 1.0, 0.1125], ["Si", 0.8333, 0.3333, 0.1125], ["Si", 0.0, 0.6667, 0.1125], ["Si", 0.0, 0.1667, 0.1125], ["C", 0.1667, 0.6667, 0.1266], ["C", 0.3333, 0.0, 0.1266], ["C", 0.1667, 0.1667, 0.1266], ["C", 0.3333, 0.5, 0.1266], ["C", 0.5, 0.8333, 0.1266], ["C", 0.5, 0.3333, 0.1266], ["C", 0.6667, 0.6667, 0.1266], ["C", 0.8333, 0.0, 0.1266], ["C", 0.6667, 0.1667, 0.1266], ["C", 0.8333, 0.5, 0.1266], ["C", 0.0, 0.8333, 0.1266], ["C", 0.0, 0.3333, 0.1266], ["Si", 0.1667, 0.6667, 0.1688], ["Si", 0.3333, 0.0, 0.1688], ["Si", 0.1667, 0.1667, 0.1688], ["Si", 0.3333, 0.5, 0.1688], ["Si", 0.5, 0.8333, 0.1688], ["Si", 0.5, 0.3333, 0.1688], ["Si", 0.6667, 0.6667, 0.1688], ["Si", 0.8333, 0.0, 0.1688], ["Si", 0.6667, 0.1667, 0.1688], ["Si", 0.8333, 0.5, 0.1688], ["Si", 0.0, 0.8333, 0.1688], ["Si", 0.0, 0.3333, 0.1688], ["C", 1.0, 0.5, 0.1827], ["C", 0.1667, 0.8333, 0.1827], ["C", 0.0, 0.0, 0.1827], ["C", 0.1667, 0.3333, 0.1827], ["C", 0.3333, 0.6667, 0.1827], ["C", 0.3333, 0.1667, 0.1827], ["C", 0.5, 0.5, 0.1827], ["C", 0.6667, 0.8333, 0.1827], ["C", 0.5, 1.0, 0.1827], ["C", 0.6667, 0.3333, 0.1827], ["C", 0.8333, 0.6667, 0.1827], ["C", 0.8333, 0.1667, 0.1827], ["Si", 1.0, 0.5, 0.2251], ["Si", 0.1667, 0.8333, 0.2251], ["Si", 0.0, 0.0, 0.2251], ["Si", 0.1667, 0.3333, 0.2251], ["Si", 0.3333, 0.6667, 0.2251], ["Si", 0.3333, 0.1667, 0.2251], ["Si", 0.5, 0.5, 0.2251], ["Si", 0.6667, 0.8333, 0.2251], ["Si", 0.5, 1.0, 0.2251], ["Si", 0.6667, 0.3333, 0.2251], ["Si", 0.8333, 0.6667, 0.2251], ["Si", 0.8333, 0.1667, 0.2251], ["C", 0.1667, 0.6667, 0.2392], ["C", 0.3333, 0.0, 0.2392], ["C", 0.1667, 0.1667, 0.2392], ["C", 0.3333, 0.5, 0.2392], ["C", 0.5, 0.8333, 0.2392], ["C", 0.5, 0.3333, 0.2392], ["C", 0.6667, 0.6667, 0.2392], ["C", 0.8333, 0.0, 0.2392], ["C", 0.6667, 0.1667, 0.2392], ["C", 0.8333, 0.5, 0.2392], ["C", 0.0, 0.8333, 0.2392], ["C", 0.0, 0.3333, 0.2392], ["H", 0.1667, 0.6667, 0.2631], ["H", 0.3333, 0.0, 0.2631], ["H", 0.1667, 0.1667, 0.2631], ["H", 0.3333, 0.5, 0.2631], ["H", 0.5, 0.8333, 0.2631], ["H", 0.5, 0.3333, 0.2631], ["H", 0.6667, 0.6667, 0.2631], ["H", 0.8333, 0.0, 0.2631], ["H", 0.6667, 0.1667, 0.2631], ["H", 0.8333, 0.5, 0.2631], ["H", 0.0, 0.8333, 0.2631], ["H", 0.0, 0.3333, 0.2631], ["O", 0.9791, 0.8441, 0.911], ["O", 0.8253, 0.6612, 0.9627], ["O", 0.7422, 0.8864, 0.8402], ["O", 0.1154, 0.6717, 0.6915], ["Y", 0.9156, 0.5549, 0.8014], ["O", 0.5747, 0.2342, 0.7713], ["O", 0.9762, 0.9767, 0.9632], ["Hf", 0.3213, 0.824, 0.679], ["O", 0.3336, 0.693, 0.7638], ["O", 0.179, 0.8497, 0.6494], ["Y", 0.0521, 0.332, 0.9265], ["O", 0.4731, 0.975, 0.6507], ["O", 0.1424, 0.3421, 0.7564], ["O", 0.151, 0.33, 0.6472], ["Y", 0.6059, 0.9329, 0.8683], ["O", 0.7129, 0.5361, 0.7781], ["O", 0.6396, 0.629, 0.9161], ["Hf", 0.8011, 0.1154, 0.6927], ["O", 0.1634, 0.0034, 0.8582], ["O", 0.7128, 0.1535, 0.8949], ["N", 0.1523, 0.8119, 0.794], ["Y", 0.1657, 0.0441, 0.8109], ["O", 0.7758, 0.9404, 0.9042], ["O", 0.1843, 0.7096, 0.906], ["O", 0.2654, 0.4855, 0.9025], ["O", 0.2629, 0.3362, 0.6992], ["N", 0.6619, 0.3371, 0.6535], ["O", 0.4869, 0.8355, 0.9113], ["O", 0.4951, 0.9956, 0.964], ["O", 0.6795, 0.1075, 0.7336], ["Hf", 0.769, 0.3496, 0.8777], ["O", 0.3915, 0.2205, 0.8194], ["O", 0.5077, 0.5199, 0.6512], ["O", 0.5814, 0.1168, 0.8439], ["O", 0.7755, 0.7654, 0.6979], ["Hf", 0.5147, 0.8803, 0.7409], ["O", 0.6245, 0.7543, 0.7537], ["O", 0.3502, 0.908, 0.7235], ["N", 0.8958, 0.3389, 0.7037], ["Y", 0.4934, 0.3548, 0.6841], ["Y", 0.9667, 0.0117, 0.8695], ["Y", 0.3706, 0.5228, 0.7445], ["Y", 0.1498, 0.4816, 0.6829], ["O", 0.131, 0.5495, 0.8181], ["Y", 0.9971, 0.8166, 0.6834], ["O", 0.0776, 0.1635, 0.905], ["O", 0.3328, 0.6911, 0.9637], ["O", 0.4474, 0.5239, 0.7944], ["Hf", 0.7398, 0.6458, 0.736], ["O", 0.7104, 0.4427, 0.7148], ["N", 0.8527, 0.3167, 0.7842], ["O", 0.5467, 0.3156, 0.8939], ["Hf", 0.8058, 0.8143, 0.9332], ["O", 0.1853, 0.3456, 0.9628], ["O", 0.5381, 0.5425, 0.7121], ["O", 0.5022, 0.4896, 0.9635], ["O", 0.6683, 0.8296, 0.6467], ["Hf", 0.6425, 0.1468, 0.8007], ["O", 0.9819, 0.1205, 0.7038], ["Y", 0.6834, 0.041, 0.9362], ["O", 0.8309, 0.1523, 0.6495], ["Y", 0.3983, 0.1336, 0.8668], ["Hf", 0.335, 0.8618, 0.9331], ["O", 0.3259, 0.6667, 0.6499], ["O", 0.4068, 0.7562, 0.8419], ["O", 0.3291, 0.1888, 0.6495], ["Hf", 0.8398, 0.464, 0.6755], ["Hf", 0.4976, 0.3667, 0.7875], ["O", 0.0407, 0.1493, 0.8263], ["Y", 0.4339, 0.6114, 0.9329], ["N", 0.9554, 0.7216, 0.735], ["Hf", 0.6153, 0.433, 0.9314], ["Y", 0.1666, 0.0577, 0.9322], ["Y", 0.9933, 0.65, 0.9318], ["Hf", 0.1599, 0.1805, 0.7363], ["O", 0.9973, 0.4806, 0.6472], ["O", 0.6636, 0.8366, 0.9632], ["O", 0.3777, 0.6721, 0.705], ["Y", 0.6018, 0.7606, 0.8034], ["O", 0.1769, 0.0387, 0.7023], ["O", 0.6626, 0.3323, 0.963], ["O", 0.8557, 0.6498, 0.6501], ["O", 0.3374, 0.018, 0.9097], ["O", 0.7843, 0.4396, 0.8379], ["Hf", 0.7697, 0.3149, 0.7412], ["Y", 0.0578, 0.3256, 0.8001], ["O", 0.9978, 0.9855, 0.6482], ["O", 0.377, 0.3085, 0.7514], ["Hf", 0.1502, 0.8669, 0.7491], ["O", 0.1676, 0.8392, 0.9623], ["N", 0.1071, 0.0196, 0.7636], ["Y", 0.2015, 0.5845, 0.8704], ["O", 0.0078, 0.4971, 0.962], ["O", 0.9801, 0.4122, 0.8832], ["O", 0.6161, 0.9083, 0.6994], ["Hf", 0.2992, 0.7524, 0.8026], ["O", 0.8613, 0.1823, 0.9631], ["Hf", 0.5761, 0.7106, 0.6818], ["O", 0.3369, 0.1719, 0.9634], ["O", 0.8025, 0.4899, 0.9103], ["N", 0.541, 0.9352, 0.7881], ["Hf", 0.1458, 0.1616, 0.6703]]}, "definitions": "The barrier for holes is the channel's valence edge less the insulator's, and that for electrons is the insulator's conduction edge less the channel's. By our own rule, the glass's valence edge passes over one filled level for every 20 anions, which in oxides usually puts it 0.2 to 0.7 eV under the highest, and with nitrogen can put it further. Its conduction edge passes over up to as many empty levels that are spread over fewer than ten atoms.", "run_times": ["r²SCAN and HSE06 on the channel's crystal (8 atoms): 8 s on 16 vCPUs (Intel Xeon).", "melt, quench and vibrations of the glass with PET-MAD, 6 runs (96 atoms): 2,187 to 2,296 s each on 4 vCPUs (AMD EPYC).", "r²SCAN relaxation of the glass in the DFT code, 6 runs (96 atoms): 299 to 790 s each on 16 vCPUs (AMD EPYC).", "levels of the glass in the DFT code, once with HSE06 and twice with dielectric-dependent PBE0, 6 runs (96 atoms): 404 to 632 s each on 16 vCPUs (AMD EPYC, Intel Xeon).", "melt and quench of the insulator on the channel with PET-MAD, 10 runs (270 atoms): 1,047 to 4,029 s each on 16 vCPUs (AMD EPYC).", "r²SCAN relaxation of the stack in the DFT code, 10 runs (366 atoms): 228 to 447 s each on 16 vCPUs (AMD EPYC, Intel Xeon)."]}